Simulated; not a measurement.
{"formula": "Ba2IrGa7", "space_group": "P-4m2", "property": "electric field gradients and quadrupole couplings", "method": {"name": "r²SCAN", "program": "dft", "known_error": "These runs use's own PAW data, which differ from the ground state's."}, "notes": ["The gradients are for atoms at rest. Vzz is the tensor's principal value of largest size. A coupling is the size of eQVzz/h, for the isotope's tabulated quadrupole moment Q (Stone, IAEA, INDC(NDS)-0833, 2021). A site's number counts its element's sites in the structure's order.", "Spin–orbit coupling is left out, which can move the gradients at and beside Ir. In our tests it moved some heavy elements' by next to nothing, and Bi's in Bi₂Se₃ by over half."], "caution": "Some of these results are doubtful; see the notes after them.", "values": {"sites": {"Ba": {"Vzz_1e21_V_per_m2": 0.67, "asymmetry": 0.06, "isotope": "137Ba", "quadrupole_coupling_size_MHz": 3.8, "highest_NQR_line_MHz": 1.9}, "Ir": {"Vzz_1e21_V_per_m2": 14.7, "asymmetry": 0.0, "Vzz_axis": "along c", "isotope": "191Ir", "quadrupole_coupling_size_MHz": 290, "highest_NQR_line_MHz": 145}, "Ga1": {"Vzz_1e21_V_per_m2": -5.17, "asymmetry": 0.0, "isotope": "69Ga", "quadrupole_coupling_size_MHz": 21.4, "highest_NQR_line_MHz": 10.7}, "Ga2": {"Vzz_1e21_V_per_m2": -6.53, "asymmetry": 0.0, "isotope": "69Ga", "quadrupole_coupling_size_MHz": 27.0, "highest_NQR_line_MHz": 13.5}, "Ga3": {"Vzz_1e21_V_per_m2": -5.45, "asymmetry": 0.0, "isotope": "69Ga", "quadrupole_coupling_size_MHz": 22.5, "highest_NQR_line_MHz": 11.3}, "Ga4": {"Vzz_1e21_V_per_m2": -0.89, "asymmetry": 0.04, "isotope": "69Ga", "quadrupole_coupling_size_MHz": 3.68, "highest_NQR_line_MHz": 1.84}, "Ga5": {"Vzz_1e21_V_per_m2": -3.62, "asymmetry": 0.02, "isotope": "69Ga", "quadrupole_coupling_size_MHz": 15.0, "highest_NQR_line_MHz": 7.48}}}, "structure": {"cell": {"a": 4.525, "c": 10.637}, "sites": [["Ba", "2g", 0, 0.5, 0.244], ["Ir", "1a", 0, 0, 0], ["Ga", "1b", 0.5, 0.5, 0], ["Ga", "1c", 0.5, 0.5, 0.5], ["Ga", "1d", 0, 0, 0.5], ["Ga", "2g", 0, 0.5, 0.632], ["Ga", "2g", 0, 0.5, 0.8865]], "relaxed_in": "r²SCAN", "starting_structure": "a calculated one from the Alexandria database"}, "ground_state": {"method": "r²SCAN", "program": "dft", "energy_above_hull_meV_per_atom": 89, "magnetic_order": "none"}, "notes_on_the_results": {"notes": ["At Ir, a coarser mesh of k-points changes the gradient by 6%.", "By Löwdin's projections in the DFT code, Ir's d orbitals hold 8.21 electrons, and dxy + dx²−y² − (dxz + dyz)/2 − dz² is −0.12, with z along the axis of Vzz. These counts move charge from anions to cations, so they compare only between sites with like neighbours, and to about 0.03 electron. A positive imbalance makes Vzz more positive, but uneven p orbitals, which aren't counted, often outweigh it.", "The gradient at Ir is less sure than the known error says.", "At Ba, Ga1, Ga2, Ga3, Ga4 and Ga5, a coarser mesh of k-points may change the gradient by up to a quarter, or by 0.04 × 10²¹ V/m² where it is small."]}, "run_times": {"this_property": ["r²SCAN single point with electric field gradients (10 atoms, 1,800 k-points): 88 s on 4 vCPUs (Intel Xeon).", "r²SCAN single point with electric field gradients on a coarser k-mesh as a check (10 atoms, 800 k-points): 71 s on 4 vCPUs (Intel Xeon).", "r²SCAN single point (10 atoms, 384 k-points): 36 s on 4 vCPUs (AMD EPYC).", "Together these used 13 vCPU-minutes."]}}